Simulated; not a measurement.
{"formula": "TeO2", "space_group": "P4_12_12", "property": "pair of antisites", "of": {"defect": "O and Te on each other's sites", "ends_as": "another defect, in which an exchanged atom lies far from the site that it was given", "charge": 0}, "method": {"name": "r²SCAN supercell, relaxed in a fixed cell", "program": "dft", "known_error": "It wasn't checked against measurement; in seven tests a larger cell changed it by up to 0.34 eV, and may change it by more where the two atoms aren't neighbours or leave their sites."}, "notes": ["Two nearby atoms of unlike elements, from among O and Te, were exchanged in a supercell of 72 atoms that repeats every 10.3 Å, and all atoms were relaxed in the fixed cell.", "Only the neutral defect was calculated, though in a crystal with a gap a charged one may cost less.", "The values leave out spin–orbit coupling.", "The remaining notes are on the crystal's structure and ground state.", "The gap in r²SCAN is typically 20 to 30% too narrow, by our tests."], "caution": "Some of these results are doubtful; see the notes after them.", "values": {"energy_to_exchange_two_nearby_atoms_eV": 6.21}, "structure": {"cell": {"a": 4.845, "c": 7.7}, "sites": [["Te", "4a", 0.0299, 0.0299, 0], ["O", "8b", 0.1392, 0.2618, 0.1841]], "relaxed_in": "r²SCAN", "starting_structure": "a measured one from the Crystallography Open Database"}, "ground_state": {"method": "r²SCAN", "program": "dft", "energy_above_hull_meV_per_atom": 0, "magnetic_order": "none"}, "notes_on_the_results": {"notes": ["The cheapest pair that stays exchanged is O–Te (2.13 Å), whose exchange takes 6.21 eV.", "The exchanged Te ends 0.9 Å from the site that it was given, so the energy is that of what the swap turns into, and not of a plain pair of antisites. The distances that shorten by 0.4 Å or more, to under 3.6 Å, are 1 O–Te from 2.80 to 1.87 Å, 1 O–O from 1.89 to 1.45 Å, 1 O–Te from 2.93 to 2.33 Å, 1 Te–Te from 4.02 to 3.30 Å, 1 O–Te from 3.64 to 3.02 Å, 1 O–Te from 3.53 to 3.09 Å and 10 more, which may include new bonds. Besides, 3 O and 1 Te move by 0.6 to 0.9 Å.", "The crystal's gap in r²SCAN is 3.43 eV, and the swap leaves 2.0 electrons in it, about 0.4 eV above the valence band, and 2.0 empty states in it, about 2.5 eV above the valence band. Further empty levels lie down to about 0.2 eV under the conduction band, and further filled levels lie up to about 0.3 eV above the valence band.", "A learned potential (PET-OMat) gave DFT its first guess. It also pushed the atoms around this pair to look for other minima, and the lowest that it reached in that way led DFT to the form that counts. Also relaxed: O–Te (2.13 Å) from its first guess, 0.44 eV higher. O–Te (1.89 Å) doesn't count, since in that potential one of the two atoms goes back to its own site."]}, "run_times": {"this_property": ["The learned potential PET-OMat, relaxations of a supercell with an antisite pair (72 atoms, 2 defect positions): 67 s on 16 vCPUs (Intel Xeon).", "r²SCAN relaxation in a fixed cell, 3 runs (72 atoms, 9 k-points): from 2.2 min (4 steps) to 6.8 min (12 steps) on 16 vCPUs (AMD EPYC), summing to 14 min.", "r²SCAN single point, 5 runs (72 atoms): from 44 s (18 k-points) to 2.5 min (9 k-points, spin-polarised) on 16 vCPUs (AMD EPYC), summing to 8.9 min.", "r²SCAN single point, 2 runs (12 atoms): 5 s (108 k-points) and 6 s (54 k-points) on 4 vCPUs (AMD EPYC).", "Together these used 6.5 vCPU-hours.", "Its runs, timed or not, include those on the perfect crystal."]}}